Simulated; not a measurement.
{"formula": "NaMgF3", "space_group": "Pnma", "property": "relaxed structure and ground state", "method": {"name": "B3LYP", "program": "dft", "in_general": "The crystal is relaxed with density functional theory in a plane-wave PAW code, using B3LYP, a hybrid functional that was fitted to molecules, with a fifth of exact exchange, with spin. DFT starts from a learned potential's guess (PET-MAD or PET-OMat) where that lies near the starting structure, and from the starting structure too where the guess goes far. A few collinear magnetic orders are tried wherever a moment survives, and the relaxation keeps the starting symmetry unless such an order lowers it. All this is at 0 K, for perfectly ordered crystals, without zero-point energy, spin–orbit coupling, a Hubbard U or long-range dispersion forces. Here r²SCAN relaxes each crystal first and searches its magnetic orders. B3LYP then relaxes it again on a coarser k-mesh, and its energy is corrected to the usual mesh by the change that r²SCAN shows between the two. In HSE06, where we tested it, that leaves an error of about 2 meV per atom in an insulator, and up to 20 in a metal. Where both functionals give a crystal no moments and a gap of over 0.15 eV, and r²SCAN shows that the coarser mesh displaces its structure, that is corrected in the same way."}, "values": {"volume_Å3_per_atom": 11.43, "density_g_per_cm3": 3.03, "formation_energy_eV_per_atom": -3.546, "band_gap_eV": 9.41, "least_direct_gap_eV": 9.41, "magnetic_order": "none"}, "structure": {"cell": {"a": 5.528, "b": 7.7, "c": 5.37}, "sites": [["Na", "4c", 0.0493, 0.25, 0.487], ["Mg", "4a", 0, 0, 0], ["F", "4c", 0.4694, 0.25, 0.5935], ["F", "8d", 0.2055, 0.5489, 0.7028]], "relaxed_in": "B3LYP", "starting_structure": "a measured one from the Crystallography Open Database", "before_relaxation": {"space_group": "Pnma", "cell": {"a": 5.489, "b": 7.669, "c": 5.362}, "sites": [["Na", "4c", 0.044, 0.25, 0.4906], ["Mg", "4a", 0, 0, 0], ["F", "4c", 0.4727, 0.25, 0.5863], ["F", "8d", 0.2041, 0.547, 0.703]]}}, "measured": ["Measured at 300 K: a = 5.489 Å, b = 7.669 Å and c = 5.362 Å (Mitchell et al., Physics and Chemistry of Minerals, 2007; COD 9010943). The relaxed volume is 1.3% larger. In the measured cell, the relaxed fractional coordinates put every atom within 0.05 Å of its measured place."], "notes_on_the_results": {"notes": ["Relaxed NaMgF₃: space group Pnma, 20 atoms in the primitive cell, 11.43 Å³ per atom, 3.03 g/cm³", "Neighbours: Na has 8 F at 2.30 to 2.72 Å [1 more F at 3.15 Å]. Mg has 6 F (4 at 1.99 and 2 at 2.00 Å) [MgF₆ octahedron]. F1 has 2 Mg at 2.00 Å (149° apart) and 2 Na at 2.30 and 2.39 Å. F2 has 2 Mg at 1.99 Å (150° apart) and 3 Na (1 at 2.33, 1 at 2.56 and 1 at 2.72 Å). The shortest Na–Mg distance is 3.15 Å, Na–Na 3.76 Å and Mg–Mg 3.85 Å.", "Formation energy: −3.546 eV per atom, from bcc Na (space group Im-3m), hcp Mg (space group P6_3/mmc) and F₂ molecules.", "Magnetism: no moments.", "r²SCAN had relaxed the crystal to 11.11 Å³ per atom.", "Band gap (B3LYP): 9.41 eV, direct, at Γ. On this structure r²SCAN's gap is 7.84 eV, and direct."]}, "run_times": {"this_calculation": ["The learned potential PET-MAD, first guess at the structure, which DFT may not use (20 atoms): 10 s on 4 vCPUs (AMD EPYC).", "r²SCAN single point, 4 runs (20 atoms): from 9 s (18 k-points) to 40 s (180 k-points) on 4 vCPUs (Intel Xeon), summing to 95 s.", "r²SCAN relaxation (20 atoms, 36 k-points, 4 steps): 14 s on 4 vCPUs (Intel Xeon).", "B3LYP relaxation (20 atoms, 18 k-points, 6 steps): 37 s on 16 vCPUs (Intel Xeon).", "r²SCAN single point with band energies (20 atoms, 36 k-points, bands at 72 k-points): 6 s on 16 vCPUs (AMD EPYC).", "r²SCAN single point with band energies (20 atoms, 36 k-points, bands at 4 k-points): 8 s on 4 vCPUs (Intel Xeon).", "B3LYP single point (20 atoms, 24 k-points): 8 s on 16 vCPUs (AMD EPYC).", "Together these used 22 vCPU-minutes."]}}